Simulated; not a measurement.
{"reaction": "Ge(NMe2)2(OiPr)2 → Ge(NMe2)2(OiPr) + OiPr", "what": "Loss of OiPr from bis(dimethylamino)diisopropoxygermane as a radical, in the gas", "ligands": {"NMe2": "dimethylamido", "OiPr": "isopropoxo"}, "about": "Each species is calculated as one uncharged molecule in vacuum, in its lowest form found, whatever its form in a real solid, liquid or vapour. Molecules are chosen to fill series, and some have never been made.", "series": ["Loss of OiPr from M(NMe2)2(OiPr)2 as a radical, in the gas", "Loss of X from Ge(NMe2)2X2 as a radical, in the gas", "Loss of OiPr from Ge(OiPr)ₙ(NMe2)₄₋ₙ as a radical, in the gas"], "method": {"program": "The DFT code, in Gaussian basis sets, with all electrons and scalar relativity (X2C).", "structures": "Shapes, conformers and spins were searched with the learned potential OrbMol-v2. The lowest few of each spin were then relaxed in PBE0-D3(BJ), which also gave the harmonic vibrations. That used x2c-TZVPPall on C and H, and the energies' basis on other atoms.", "energies": "Single points on those structures, each with a search for lower electronic states, in x2c-TZVPPall (quadruple zeta from K on) with added diffuse functions, and with no counterpoise correction. Open shells are unrestricted, and so is a singlet where that lowers it. Each species has the spin that is lowest in ωB97M-V, which is the main method. ωB97M(2) is a double hybrid.", "CCSD(T)": "On restricted Hartree–Fock orbitals, in x2c-TZVPPall, plus MP2's change on going to x2c-QZVPPall with added diffuse functions. Hf to Hg instead have cc-pwCVTZ-PP and cc-pwCVQZ-PP, with core potentials. The valence is correlated, with any shells just under it, and the rest is frozen. It isn't extrapolated to a complete basis.", "thermal_terms": "An ideal gas at 1 bar, of rigid rotors with PBE0-D3(BJ)'s unscaled harmonic vibrations. The entropy of modes under about 100 cm⁻¹ is damped by Grimme's formula. Only one conformer counts, so entropies and free energies of floppy molecules are rough. All the methods share these terms, and the spin–orbit shift.", "charges_and_bond_orders": "Intrinsic charges and spin populations come from the DFT code's own form of intrinsic atomic orbitals, and bond orders are Wiberg–Mayer indices in similar orbitals.", "spin_orbit_coupling": "Only degenerate radicals' first-order lowering is counted, from their PBE0 orbitals, or for a free atom from the DFT code's built-in PBE atom."}, "check_against_measurements": "This reaction counts as unchecked, as the check had too few cases like it. On 36 measured main-group bond enthalpies (nearly all to H, halogens or alkyls, and none of them to Ga or In), ωB97M-V is off by a mean of 10 kJ/mol (3.1%), and passes the marks that were set beforehand.", "check_of_the_search": "Of 139 random reactions that were searched again, with 2.5 times the effort and other random starts, 0 of 263 species and 2 of 32 saddles came out over 4 kJ/mol lower. The largest fall in a barrier was 41 kJ/mol (13%). The reaction enthalpies moved by a mean of 0.1 kJ/mol (0.04%). That leaves out 1 whose repeat hadn't ended.", "products_less_reactants": {"enthalpy_at_298_K_kJ_per_mol": {"ωB97M-V": 389.5, "PBE0-D3(BJ)": 366.8, "r²SCAN-D4": 350.4, "ωB97M(2)": 399.2, "CCSD(T)": 405.8}, "agreement": "The 5 values agree on its sign. They span 55 kJ/mol, or 14% of ωB97M-V's.", "its_parts_kJ_per_mol": {"ωB97M-V electronic energy": 403.3, "spin–orbit shift": 0.0, "PBE0-D3(BJ) zero-point energy": -15.2, "heating to 298 K": 1.4}, "PBE0-D3(BJ)_entropy_at_298_K_J_per_mol_K": 214, "ωB97M-V_Gibbs_energy_at_1_bar_kJ_per_mol": {"298 K": 326, "500 K": 280, "700 K": 235}, "D3(BJ)_dispersion's_part_of_PBE0's_value_kJ_per_mol": 23.0}, "the_broken_bond_in_PBE0-D3(BJ)": {"ligand": "OiPr", "distances_Å": {"Ge–O": 1.772}, "bond_order": 0.74, "relaxed_force_constant_N_per_m": 365, "ligand's_intrinsic_charge_e": -0.43, "ligand's_Bader_charge_e": -0.65, "electronic_energy_to_part_the_unrelaxed_fragments_kJ_per_mol": 397, "their_relaxation_afterwards_kJ_per_mol": {"the rest": -11, "the ligand": -6}}, "ceilings_on_the_rate": {"method": "A rough ceiling, as no path was searched: the equilibrium constant, times the rate at which the two products would rejoin if every collision of hard spheres 5 Å across did so, and at most kT/h. A barrier to rejoining, a change of spin or the need to line up makes the real rate lower, perhaps by powers of ten. It's the forward rate alone, in the high-pressure limit, so a small molecule at a reactor's pressure can be far slower, and a surface far faster. The rates aren't checked against measurements, and an error of 10 kJ/mol changes one 8-fold at 300 °C. The methods share their entropies, whose error can be tenfold too, and isn't in the spread.", "200 °C": {"log10_of_the_rate_per_s": {"ωB97M-V": -21.9, "PBE0-D3(BJ)": -19.4, "r²SCAN-D4": -17.6, "ωB97M(2)": -23.0, "CCSD(T)": -23.7}, "spread_across_methods_in_powers_of_ten": 6.1, "in_ωB97M-V": {"set_by": "the products' parting", "ΔH_kJ_per_mol": 388, "log10_of_the_prefactor_of_exp(−ΔH/RT)_per_s": 21.0}}, "300 °C": {"log10_of_the_rate_per_s": {"ωB97M-V": -14.3, "PBE0-D3(BJ)": -12.3, "r²SCAN-D4": -10.8, "ωB97M(2)": -15.2, "CCSD(T)": -15.8}, "spread_across_methods_in_powers_of_ten": 5.1, "in_ωB97M-V": {"set_by": "the products' parting", "ΔH_kJ_per_mol": 387, "log10_of_the_prefactor_of_exp(−ΔH/RT)_per_s": 21.0}}, "400 °C": {"log10_of_the_rate_per_s": {"ωB97M-V": -9.1, "PBE0-D3(BJ)": -7.3, "r²SCAN-D4": -6.0, "ωB97M(2)": -9.8, "CCSD(T)": -10.3}, "spread_across_methods_in_powers_of_ten": 4.3, "in_ωB97M-V": {"set_by": "the products' parting", "ΔH_kJ_per_mol": 386, "log10_of_the_prefactor_of_exp(−ΔH/RT)_per_s": 20.9}}}, "species": [{"species": "Ge(NMe2)2(OiPr)2", "name": "bis(dimethylamino)diisopropoxygermane", "formula": "C10H26GeN2O2", "spin": "singlet", "starts_relaxed": {"by the learned potential": 48, "by DFT, until clearly higher": 2}, "in_PBE0-D3(BJ)": {"bonds_to_the_centre": [{"ligand": "NMe2", "count": 2, "distances_Å": {"Ge–N": 1.801}, "bond_order": 0.87, "relaxed_force_constant_N_per_m": 368, "ligand's_intrinsic_charge_e": -0.3}, {"ligand": "OiPr", "count": 2, "distances_Å": {"Ge–O": 1.772}, "bond_order": 0.74, "relaxed_force_constant_N_per_m": 365, "ligand's_intrinsic_charge_e": -0.43}], "angles_degrees": {"N–Ge–N": [109], "N–Ge–O": [102, 119], "O–Ge–O": [107]}, "centre's_charge_e": {"intrinsic": 1.46, "Bader": 2.35}, "dipole_moment_D": 0.26, "highest_filled_level_eV": -6.22, "orbital_gap_eV": 5.99, "zero_point_energy_kJ_per_mol": 950.3, "entropy_at_298_K_J_per_mol_K": 630, "strongest_harmonic_infrared_bands_[cm⁻¹,km/mol]": [[1008, 502], [1163, 158], [2971, 381], [3027, 230], [3131, 181]], "atoms_Å": "Ge 0.000 0.000 0.000; C -2.302 -1.286 1.052; N -0.947 -0.851 1.274; C -0.610 -0.635 2.658; H -2.485 -1.428 -0.012; H -3.044 -0.571 1.440; H -2.479 -2.243 1.559; H 0.430 -0.318 2.751; H -1.242 0.130 3.134; H -0.732 -1.563 3.229; C 2.207 -1.667 0.433; N 1.751 -0.309 0.285; C 2.768 0.616 -0.148; H 3.010 -1.721 1.179; H 2.601 -2.087 -0.505; H 1.391 -2.307 0.773; H 3.583 0.650 0.584; H 2.352 1.618 -0.240; H 3.210 0.333 -1.116; C -1.001 3.704 -1.069; C -1.305 2.414 -0.337; C -2.059 2.656 0.956; O -0.067 1.770 -0.073; H -0.378 4.349 -0.446; H -0.463 3.502 -1.996; H -1.921 4.240 -1.312; H -1.919 1.778 -0.990; H -3.008 3.160 0.765; H -1.461 3.280 1.625; H -2.269 1.714 1.465; C -1.471 -0.157 -3.699; C -0.295 -0.114 -2.747; C 0.875 -0.940 -3.248; O -0.742 -0.605 -1.491; H -2.295 0.447 -3.318; H -1.189 0.223 -4.683; H -1.822 -1.185 -3.812; H 0.031 0.930 -2.639; H 1.221 -0.576 -4.218; H 1.712 -0.893 -2.549; H 0.576 -1.985 -3.354"}}, {"species": "Ge(NMe2)2(OiPr)", "name": "bis(dimethylamido)(isopropoxo)germanium", "formula": "C7H19GeN2O", "spin": "doublet", "⟨S²⟩_in_ωB97M-V": 0.757, "starts_relaxed": {"by the learned potential": 32, "by DFT, until clearly higher": 2}, "in_PBE0-D3(BJ)": {"bonds_to_the_centre": [{"ligand": "NMe2", "count": 2, "distances_Å": {"Ge–N": 1.846}, "bond_order": 0.98, "relaxed_force_constant_N_per_m": 263, "ligand's_intrinsic_charge_e": -0.19}, {"ligand": "OiPr", "count": 1, "distances_Å": {"Ge–O": 1.802}, "bond_order": 0.77, "relaxed_force_constant_N_per_m": 307, "ligand's_intrinsic_charge_e": -0.43}], "angles_degrees": {"N–Ge–N": [105], "N–Ge–O": [99, 109]}, "centre's_charge_e": {"intrinsic": 0.91, "Bader": 1.55}, "centre's_intrinsic_spin_population": 0.51, "dipole_moment_D": 0.69, "highest_filled_level_eV": -5.44, "orbital_gap_eV": 2.82, "zero_point_energy_kJ_per_mol": 687.1, "entropy_at_298_K_J_per_mol_K": 544, "strongest_harmonic_infrared_bands_[cm⁻¹,km/mol]": [[985, 205], [2963, 112], [2968, 162], [2984, 221], [3021, 104]], "atoms_Å": "Ge 0.000 0.000 0.000; C 1.668 -2.230 0.536; N 0.671 -1.684 -0.349; C 0.802 -2.120 -1.717; H 2.695 -1.994 0.224; H 1.512 -1.855 1.548; H 1.576 -3.323 0.558; H 0.029 -1.662 -2.332; H 0.675 -3.209 -1.764; H 1.787 -1.887 -2.146; C -1.805 -0.697 2.070; N -0.546 -0.057 1.769; C -0.236 1.041 2.650; H -2.661 -0.007 2.027; H -1.775 -1.119 3.082; H -1.993 -1.512 1.370; H -0.119 0.680 3.679; H 0.702 1.515 2.355; H -1.015 1.819 2.664; C -1.955 2.060 -2.089; C -2.354 1.036 -1.044; C -3.748 0.493 -1.282; O -1.459 -0.061 -1.056; H -1.962 1.601 -3.081; H -0.948 2.436 -1.895; H -2.644 2.907 -2.094; H -2.338 1.522 -0.055; H -3.794 -0.002 -2.254; H -4.010 -0.237 -0.515; H -4.488 1.296 -1.266"}}, {"species": "OiPr", "name": "isopropoxyl radical", "formula": "C3H7O", "smiles": "CC(C)[O]", "spin": "doublet", "⟨S²⟩_in_ωB97M-V": 0.754}], "run_times": ["search over shapes, conformers and spins, with the learned potential OrbMol-v2, 3 runs (11 to 41 atoms): 14 to 841 s each on 4 vCPUs (AMD EPYC).", "PBE0-D3(BJ) relaxations and vibrations, in the DFT code, 2 runs (30 to 41 atoms): 617 to 664 s each on 16 vCPUs (AMD EPYC).", "single points in four functionals, with PBE0's charges and bond orders, in the DFT code, 2 runs (30 to 41 atoms): 141 to 375 s each on 16 vCPUs (AMD EPYC).", "PBE0-D3(BJ) relaxations and vibrations, in the DFT code (11 atoms): 35 s on 4 vCPUs (AMD EPYC).", "single points in four functionals, with PBE0's charges and bond orders, in the DFT code (11 atoms): 49 s on 4 vCPUs (AMD EPYC).", "CCSD(T) in a triple-zeta basis, and MP2 in a quadruple-zeta one, in the DFT code, 2 runs (30 to 41 atoms): 121 to 136 s each on one H200.", "CCSD(T) in a triple-zeta basis, and MP2 in a quadruple-zeta one, in the DFT code (11 atoms): 95 s on 8 vCPUs (AMD EPYC).", "PBE0-D3(BJ) single points of the two unrelaxed fragments, in the DFT code (30 atoms): 26 s on 16 vCPUs (AMD EPYC)."]}